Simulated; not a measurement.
{"formula": "CuInHfS3", "space_group": "Cmcm", "property": "refractive index and optical absorption", "method": {"name": "r²SCAN by independent particles, moved to HSE06's gap, without excitons, local fields, phonons or spin–orbit coupling", "program": "dft", "known_error": "In our tests on 54 crystals with direct gaps over 1.2 eV, it missed the refractive index measured below the gap by 3% on average, while Abbe numbers were about a quarter too high, and absorption near the edge was often only half the measured."}, "notes": ["The onsets share the error of HSE06's gap. In our tests on nine compounds of Cu with an early transition metal, HSE06 was usually too wide, by 0.3 eV on average, and in two such oxides of Ag it was within 0.25.", "The remaining notes are on the crystal's structure and ground state.", "r²SCAN puts Cu's and Ag's filled d levels too high, so such a compound's gap is typically 0.6 to 1.1 eV too narrow, and can close."], "caution": "Some of these results are doubtful; see the notes after them.", "values": {"refractive_index_at_long_wavelengths": 3.08, "electronic_permittivity": 9.46, "refractive_index_at_589_nm": 3.49, "refractive_index_at_589_nm_by_polarisation": {"along a": 3.54, "along b": 3.35, "along c": 3.59}, "birefringence_at_long_wavelengths": 0.131, "birefringence_at_589_nm": 0.241, "abbe_number": null, "onset_of_direct_absorption_at_1_per_μm_eV": 1.68, "onset_above_band_gap_eV": 0.21, "onset_of_direct_absorption_at_10_per_μm_eV": 2.69, "direct_absorption_at_589_nm_per_μm": 6.7, "efficiency_of_an_ideal_solar_cell_0.5_μm_thick_by_direct_absorption_percent": 26.4}, "structure": {"cell": {"a": 3.681, "b": 14.044, "c": 9.741}, "sites": [["Cu", "4c", 0, 0.4585, 0.25], ["In", "4c", 0, 0.7368, 0.25], ["Hf", "4a", 0, 0, 0], ["S", "4c", 0, 0.0606, 0.25], ["S", "8f", 0, 0.377, 0.0483]], "relaxed_in": "r²SCAN", "starting_structure": "a calculated one from the Alexandria database"}, "ground_state": {"method": "r²SCAN", "program": "dft", "energy_above_hull_meV_per_atom": 41, "magnetic_order": "none"}, "notes_on_the_results": {"notes": ["Every transition is moved up by 0.52 eV, which makes the least direct gap 1.51 eV, as in HSE06. The band gap in HSE06 is 1.47 eV, and without phonons nothing is absorbed between the two.", "The transition across r²SCAN's least direct gap, at Γ, is weak: its Kane energy 2|p|²/m is 0.51 eV, as a mean over polarisations (0.00 along a, 0.00 along b and 1.5 along c). The first transition at that point whose mean Kane energy is 1 eV or more lies 1.12 eV higher.", "Some polarisation reaches 1 per μm at 1.54 eV, and at 1.78 eV all of them do, a spread of 0.24 eV. By axis, it is first reached at 1.78 eV along a, 1.69 eV along b and 1.54 eV along c.", "Up to 9 eV, the mean ε₂, smoothed, has a peak of 17 at 3.3 eV.", "Light of 589 nm lies above the direct gap, so the index there is the real part of a complex one, which we haven't tested and which can change fast with the wavelength. The mean index rises by 0.1627 from 656 to 486 nm, for an Abbe number of 15.3, which doesn't count, since the crystal absorbs at or near those wavelengths.", "Sunlight (AM1.5G) offers 30.1 mA/cm² above the band gap of 1.47 eV, of which a film 500 nm thick on a mirror, with no reflection at its front, absorbs 24.5. With only the radiative loss of a perfect absorber with that gap, a film's efficiency would be 26.4%."]}, "run_times": {"this_property": ["HSE06 single point with band energies (12 atoms, 81 k-points, bands at 8 k-points): 44 s on 16 vCPUs (AMD EPYC).", "HSE06 single point (12 atoms, 81 k-points): 2.1 min on 16 vCPUs (AMD EPYC).", "r²SCAN single point with independent-particle optics, 2 runs (12 atoms, 144 k-points): 25 s (1 k-point for the optics, 28 empty bands) and 8.9 min (59 empty bands) on 4 vCPUs (AMD EPYC).", "Together these used 82 vCPU-minutes."]}}